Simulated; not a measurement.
{"material": "P-3m1 Ta₂C(01-11) on P-62m Pd₂Si(11-21)", "family": "joints between two conductors", "design": {"substrate": "Pd2Si", "film": "Ta2C", "fit": 1}, "method": "One abrupt interface between two stoichiometric slabs in vacuum, at 0 K, with the film strained to the substrate. Indices are on the axes of each space group's standard setting. Each crystal was relaxed beforehand in r²SCAN+rVV10 in VASP. The learned potential PET-MAD ranked its faces and endings, and with D3 chose the arrangement, and but for magnetic metals and some other magnets set the film's thinning and inner displacements and each slab's far face, which DFT holds as they are. r²SCAN+rVV10 in our DFT code (PAW, 480 eV, dipole correction) relaxed up to 6 Å on each side of the interface, and the same atoms of each slab alone, for up to three pairs of endings. The values are those of the pair with the highest work of separation less the cost of its two cuts, which is the potential's less what the bare slabs gain in DFT.", "check_against_measurements": {"summary": "The works were compared with published values for 30 pairs. The 6 pairs of solid elements, whose values rest on estimated surface energies, were 0.27 J/m² off (root mean square), but the 24 of a metal on a carbide, nitride or boride, mostly measured as liquid drops and then raised by 28% (the median by which the solid metals' calculated surface energies exceed their liquids' measured surface tensions), were 1.3 J/m² too high on average, and their differences hardly beat predicting none (1.15 against 1.26 J/m²). The work functions of 41 faces, nearly all of elements, were 0.31 eV off, and 0.11 eV too low on average. Works between other compounds, and the distance, are unchecked. About a fifth of the library was added after this comparison: most of its magnets, ordered alloys and semimetals, every crystal of over 24 atoms, and those with Pr, Nd or a noble gas.", "properties": {"work of separation": {"bar": "missed, with an error in a change of 1.18 J/m², against a bar of 0.45 and 1.44 for predicting no change", "least_change_taken_as_resolved": "1.45 J/m²"}, "contact potential": {"bar": "missed, with an error in a change of 0.41 eV, against a bar of 0.30 and 0.82 for predicting no change", "least_change_taken_as_resolved": "0.45 eV"}}}, "warnings": ["Nothing tests how far the two crystals would react in time, or whether this interface could be grown. Other faces, endings or oxygen contents can give very different values."], "substrate": {"formula": "Pd2Si", "space_group": "P-62m", "lattice_lengths_A": [6.466, 6.466, 3.492], "face": "(11-21)", "cells_in_the_ending": 1, "outer_planes_before_relaxing": "Pd₂Si₂, Pd₃ at 0.6 Å, PdSi at 1.2 Å, Pd₂Si₂ at 2.5 Å", "on_the_relaxed_bare_face": "each element's outermost atom lies at a depth of 0.0 Å for Si and 0.0 Å for Pd", "bare_work_function_eV": 5.08}, "film": {"formula": "Ta2C", "space_group": "P-3m1", "lattice_lengths_A": [3.103, 3.103, 4.935], "face": "(01-11)", "cells_in_the_ending": 1, "outer_planes_before_relaxing": "TaC, Ta at 0.4 Å, TaC at 2.5 Å, Ta at 2.7 Å", "on_the_relaxed_bare_face": "each element's outermost atom lies at a depth of 0.0 Å for C and 0.1 Å for Ta", "note": "The lattice lengths are the unstrained crystal's, and the bare levels the strained film's.", "bare_work_function_eV": 4.59}, "fit": "3 cells of Ta₂C(01-11) on 1 of Pd₂Si(11-21), with [1-101] along [1-213], in 53.3 Å² and 90 atoms; the film is strained by +2.2% and −0.4% in the plane and −0.4% along its normal", "values": {"work_of_separation_J_per_m2": 3.53, "shortest_distance_across_A": 1.98, "contact_potential_eV": -0.5}, "standard_errors": {}, "definitions": {"work_of_separation_J_per_m2": "The energy to part the interface into two relaxed slabs, with the film still strained.", "shortest_distance_across_A": "The shortest distance between an atom of the substrate and one of the film.", "contact_potential_eV": "The film's work function less the substrate's, on the bare faces that join."}, "search": ["the learned potential PET-MAD, with D3's dispersion, relaxed 32 placings, and has a work of separation of 3.73 J/m² for this one", "Pd₂Si ends, before relaxing and in one cell of its face, in Pd₂Si₂, Pd₃ at 0.6 Å, PdSi at 1.2 Å, Pd₂Si₂ at 2.5 Å", "Ta₂C ends, before relaxing and in one cell of its face, in TaC, Ta at 0.4 Å, TaC at 2.5 Å, Ta at 2.7 Å"], "other_endings": [], "bonding": "shortest distance across 1.98 Å (C–Si, the film's atom first); contacts within 1.17 times their covalent radii and 0.7 Å of both atoms' shortest: C–Si 1.9 per nm² at 1.98 Å, C–Pd 3.8 per nm² at 2.30–2.51 Å, Ta–Si 7.5 per nm² at 2.63–3.09 Å, Ta–Pd 20.6 per nm² at 2.63–3.13 Å", "structure": {"cell_A": [[7.348, 0.0, 0.0], [1.185, 7.252, 0.0], [0.0, 0.0, 35.84]], "symbols": "Si Pd Pd Pd Pd Pd Pd Si Si Si Pd Pd Pd Pd Pd Pd Si Si Si Pd Pd Pd Pd Pd Pd Si Si Si Pd Pd Pd Pd Pd Pd Si Si Si Pd Pd Pd Pd Pd Pd Si Si Ta C Ta Ta C Ta Ta C Ta Ta C Ta Ta C Ta Ta C Ta Ta C Ta Ta C Ta Ta C Ta Ta C Ta Ta C Ta Ta C Ta Ta C Ta Ta C Ta Ta C Ta", "substrate_atoms": 45, "positions_from_the_learned_potential_A": [[1.78, 6.55, 6.96], [3.29, 4.77, 6.94], [5.07, 2.7, 7.44], [0.49, 1.67, 7.38], [6.81, 7.05, 7.38], [8.03, 4.5, 7.94], [2.8, 0.05, 7.94], [5.47, 5.14, 7.88], [2.59, 2.69, 7.88], [6.16, 1.41, 9.14], [1.56, 6.81, 9.36], [3.36, 4.68, 9.73], [6.07, 3.8, 9.81], [3.81, 1.87, 9.8], [6.18, 6.57, 10.12], [1.06, 2.21, 10.12], [3.67, 7.22, 10.43], [0.82, 4.8, 10.43], [4.5, 3.35, 11.58], [6.1, 1.47, 11.61], [1.73, 6.62, 12.08], [4.43, 5.73, 12.14], [2.17, 3.81, 12.14], [3.37, 1.24, 12.52], [6.76, 4.11, 12.54], [0.83, 1.89, 12.72], [6.55, 6.72, 12.71], [2.84, 5.32, 13.94], [4.39, 3.46, 13.95], [6.16, 1.36, 14.56], [1.53, 0.45, 14.51], [7.88, 5.82, 14.5], [1.64, 3.25, 14.9], [5.13, 6.13, 14.8], [6.53, 3.88, 15.15], [3.67, 1.35, 15.08], [7.29, 0.14, 16.38], [2.93, 5.46, 16.38], [4.48, 3.12, 16.58], [7.14, 2.5, 17.16], [4.85, 0.34, 17.07], [7.61, 5.29, 17.2], [2.16, 0.92, 17.21], [5.09, 5.36, 17.5], [2.11, 3.39, 17.35], [5.47, 5.59, 28.85], [7.45, 1.04, 28.9], [1.19, 6.12, 28.59], [0.23, 1.14, 26.61], [1.28, 6.2, 26.49], [6.44, 6.43, 26.3], [1.47, 6.35, 24.32], [6.62, 6.58, 24.13], [6.49, 4.4, 23.93], [6.8, 6.73, 21.94], [6.65, 4.53, 21.77], [2.42, 7.19, 21.63], [6.79, 4.59, 19.65], [6.65, 2.44, 19.44], [6.63, 0.31, 19.24], [7.52, 3.18, 28.85], [3.35, 5.87, 28.9], [3.24, 3.7, 28.59], [3.47, 5.97, 26.61], [3.34, 3.78, 26.49], [1.15, 4.01, 26.3], [3.52, 3.94, 24.32], [1.33, 4.17, 24.13], [1.19, 1.98, 23.93], [1.51, 4.33, 21.95], [1.36, 2.12, 21.78], [4.47, 4.77, 21.59], [1.48, 2.24, 19.66], [1.4, 0.08, 19.42], [2.48, 5.19, 19.28], [2.23, 0.76, 28.85], [5.4, 3.45, 28.9], [5.3, 1.29, 28.59], [5.52, 3.56, 26.61], [5.39, 1.37, 26.49], [3.2, 1.59, 26.3], [5.58, 1.52, 24.32], [3.38, 1.75, 24.13], [4.43, 6.82, 23.93], [3.56, 1.91, 21.95], [4.61, 6.96, 21.77], [6.52, 2.33, 21.63], [4.73, 7.12, 19.64], [4.64, 4.9, 19.39], [4.52, 2.71, 19.18]], "relaxed_positions_A": [[1.78, 6.55, 6.96], [3.29, 4.77, 6.94], [5.07, 2.7, 7.44], [0.49, 1.67, 7.38], [6.81, 7.05, 7.38], [8.03, 4.5, 7.94], [2.8, 0.05, 7.94], [5.47, 5.14, 7.88], [2.59, 2.69, 7.88], [6.16, 1.41, 9.14], [1.56, 6.81, 9.36], [3.36, 4.68, 9.73], [6.07, 3.8, 9.81], [3.81, 1.87, 9.8], [6.18, 6.57, 10.12], [1.06, 2.21, 10.12], [3.67, 7.22, 10.43], [0.82, 4.8, 10.43], [4.5, 3.35, 11.58], [6.1, 1.47, 11.61], [1.73, 6.62, 12.08], [4.43, 5.73, 12.14], [2.17, 3.81, 12.14], [3.36, 1.25, 12.51], [6.76, 4.1, 12.57], [0.82, 1.9, 12.74], [6.54, 6.74, 12.72], [2.83, 5.32, 13.96], [4.38, 3.47, 13.95], [6.2, 1.43, 14.61], [1.55, 0.46, 14.52], [7.87, 5.86, 14.5], [1.61, 3.28, 14.94], [5.13, 6.12, 14.82], [6.53, 3.9, 15.18], [3.71, 1.32, 15.05], [7.33, 0.12, 16.4], [2.96, 5.45, 16.41], [4.51, 3.09, 16.57], [7.17, 2.46, 17.2], [4.87, 0.32, 17.1], [7.64, 5.25, 17.21], [2.22, 0.93, 17.24], [5.11, 5.32, 17.53], [2.15, 3.38, 17.39], [5.47, 5.55, 28.85], [7.45, 0.99, 28.89], [1.18, 6.08, 28.59], [0.22, 1.1, 26.6], [1.28, 6.16, 26.48], [6.44, 6.39, 26.3], [1.46, 6.31, 24.31], [6.62, 6.54, 24.12], [6.48, 4.36, 23.93], [6.82, 6.7, 21.94], [6.66, 4.49, 21.78], [2.42, 7.15, 21.65], [6.81, 4.57, 19.65], [6.68, 2.4, 19.45], [6.66, 0.25, 19.23], [7.52, 3.13, 28.85], [3.34, 5.83, 28.89], [3.24, 3.66, 28.59], [3.46, 5.93, 26.6], [3.33, 3.74, 26.48], [1.14, 3.97, 26.3], [3.52, 3.89, 24.31], [1.33, 4.13, 24.12], [1.19, 1.94, 23.93], [1.52, 4.29, 21.95], [1.36, 2.09, 21.79], [4.48, 4.73, 21.6], [1.49, 2.22, 19.66], [1.42, 0.06, 19.45], [2.49, 5.17, 19.31], [2.23, 0.72, 28.85], [5.4, 3.41, 28.89], [5.29, 1.24, 28.59], [5.52, 3.51, 26.6], [5.39, 1.33, 26.48], [3.2, 1.55, 26.3], [5.57, 1.48, 24.31], [3.38, 1.71, 24.12], [4.43, 6.77, 23.93], [3.57, 1.88, 21.94], [4.62, 6.93, 21.77], [6.51, 2.29, 21.64], [4.74, 7.1, 19.64], [4.67, 4.87, 19.41], [4.56, 2.64, 19.17]], "largest_force_eV_per_A": 0.036}, "run_times": ["structure search with the learned potential PET-MAD and D3 (90 atoms): 170 s on 16 vCPUs (AMD EPYC).", "r²SCAN+rVV10 relaxation of a slab in our DFT code, 3 runs (45 to 90 atoms): 24 to 181 s each on 16 vCPUs (AMD EPYC).", "r²SCAN+rVV10 single point of a slab in our DFT code, 3 runs (45 to 90 atoms): 43 to 476 s each on 16 vCPUs (AMD EPYC, Intel Xeon)."]}